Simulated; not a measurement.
{"formula": "BiMgRh2O6", "space_group": "R3", "property": "a calculation that gave no result", "of": {"calculation": "magnetocrystalline anisotropy", "settings": {"functional": "r2SCAN", "self-consistent": false}}, "method": {"name": "magnetocrystalline anisotropy, for the crystal as relaxed in r²SCAN", "program": "dft"}, "notes": ["The remaining notes are on the crystal's structure and ground state.", "Without a U, r²SCAN can turn an insulating oxide or halide with moments into a metal.", "r²SCAN can give a metal moments that are too large, or that the real one lacks, and can choose the wrong order."], "caution": "The crystal's structure or ground state is in some doubt; see the notes after the results.", "structure": {"cell": {"a": 5.4, "c": 13.568}, "sites": [["Bi", "3a", 0, 0, 0], ["Mg", "3a", 0, 0, 0.4866], ["Rh", "3a", 0, 0, 0.2756], ["Rh", "3a", 0, 0, 0.7792], ["O", "9b", 0.0218, 0.7125, 0.8727], ["O", "9b", 0.0289, 0.4127, 0.042]], "relaxed_in": "r²SCAN", "starting_structure": "a calculated one from the Alexandria database"}, "ground_state": {"method": "r²SCAN", "program": "dft", "energy_above_hull_meV_per_atom": 91, "magnetic_order": "ferromagnetic", "kind_of_order_is_decided_in_this_method": false}, "notes_on_the_results": {"notes": ["The anisotropy is not settled, since in r²SCAN the moments shrink to 0.07 μB or less, from 0.11 in the ground state.", "The remaining notes are on the crystal's structure and ground state.", "The magnetic order is undecided, since the lowest states are too close to rank with confidence."]}, "run_times": {"this_calculation": ["r²SCAN single point with force-theorem magnetic anisotropy (10 atoms, 7×7×7 k-mesh, spin-polarised): 51 s on 16 vCPUs (AMD EPYC)."]}}